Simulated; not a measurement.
{"formula": "ErCoSn", "space_group": "Pnma", "property": "plasma frequency and Fermi velocity", "method": {"name": "r²SCAN", "program": "Our DFT code and BoltzTraP2 26.3.1", "known_error": "In our tests on 28 metals, its plasma frequencies missed the measured ones by 13% in the median and were mostly too high, most of all in the magnets Fe and FeSn, at 1.7 and 2.6 times the measured."}, "notes": ["BoltzTraP2 interpolated the bands from 1727 irreducible k-points. The sums over the Fermi surface are at 300 K, without spin–orbit coupling. The plasma frequency is Drude's, unscreened. All electrons are taken to have one mean free path λ, which isn't calculated. Correlations that make electrons heavier are left out.", "These are the figures of the magnetic order that is given, and can change much with that order.", "The remaining notes are on the crystal's structure and ground state.", "Er is calculated as trivalent, with its 4f electrons held in the core, so their moment and levels are left out. Its PAW file is pslibrary's, regenerated with an added f projector that was set by agreement with VASP.", "r²SCAN puts the magnetic metals Cr, Fe and Co too low in energy beside many of their compounds, so one that has been made can seem unstable, most of all where that element is among its competing phases.", "A non-collinear magnetic order, of which none was calculated, may be lower.", "The ground state's values with spin–orbit coupling are our DFT code's without it, plus the changes that VASP finds in r²SCAN, since our DFT code can't add it with our PAW files that hold 4f electrons in the core.", "r²SCAN can give a metal moments that are too large, or that the real one lacks, and can choose the wrong order."], "caution": "The crystal's structure or ground state is in some doubt; see the notes after the results.", "structure": {"cell": {"a": 7.245, "b": 4.557, "c": 7.416}, "sites": [["Er", "4c", 0.023, 0.25, 0.2136], ["Co", "4c", 0.3422, 0.25, 0.9342], ["Sn", "4c", 0.2107, 0.25, 0.6024]], "relaxed_in": "r²SCAN", "starting_structure": "a calculated one from the Materials Project"}, "values": {"plasma_frequency_eV": 1.56, "rms_fermi_velocity_1e5_m_per_s": 1.93, "resistivity_times_mean_free_path_1e-16_ohm_m2": 42.9, "lowest_plasma_frequency_eV": 1.48, "highest_plasma_frequency_eV": 1.62, "resistivity_times_mean_free_path_along_best_axis_1e-16_ohm_m2": 42.3, "resistivity_times_mean_free_path_along_worst_axis_1e-16_ohm_m2": 43.7}, "ground_state": {"method": "r²SCAN", "program": "our DFT code", "energy_above_hull_meV_per_atom": 27, "magnetic_order_without_4f_moments": "antiferromagnetic"}, "notes_on_the_results": {"notes": ["The plasma frequency is 1.62 eV along b, 1.57 along c and 1.48 along a, with a root mean square of 1.56. On their own k-mesh, these sums have 0.51 states per eV and atom at the Fermi level.", "The resistivity times λ is 42.3 × 10⁻¹⁶ Ω m² along c, 42.6 along b and 43.7 along a, with a harmonic mean of 42.9.", "The remaining notes are on the crystal's structure and ground state.", "Learned potentials relaxed some other structures of this formula and put them higher, and DFT didn't calculate them, so one may still be lower."]}, "run_times": {"this_property": ["Our DFT code, r²SCAN single point with band energies, 9 runs (12 atoms, 350 k-points, spin-polarised): from 32 s (bands at 91 k-points) to 78 s (bands at 615 k-points) on 16 vCPUs (AMD EPYC), summing to 9.4 min.", "BoltzTraP2, band interpolation and Boltzmann transport, 4 runs (12 atoms): from 4 s (12 bands, 91 irreducible k-points) to 16 s (14 bands, 1,727 irreducible k-points) on 4 vCPUs (AMD EPYC), summing to 30 s.", "Together these used 2.5 vCPU-hours."]}}